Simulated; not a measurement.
{"film": "amorphous In–Ga–Zn oxide (In:Ga:Zn = 1:1:4)", "defect": "an oxygen vacancy", "method": "Plane-wave PAW DFT in VASP 6.6.1, with the potentials In_d, Ga_d_GW, Zn, O and H, at 450 eV, in a periodic amorphous cell of about 72 metal atoms, made self-consistent at the one k-point (¼, ¼, ¼). Each run begins with a rough one in PBEsol, which in a charged cell gives a BRMIX warning, as it starts from neutral atoms. Every run is a single point at a structure that r²SCAN relaxed in our DFT code, in a cell that a learned potential had quenched. A defect's structure is a minimum from a search about one site. It needn't be the lowest there, nor its charge the stable one. The cell has one defect for about 100 O, and a uniform background cancels any charge. Its O are matched to the perfect film's by the least movement, which also names any vacant site, and a distance from the defect is from the nearest of that site and its H. r²SCAN and LAK are meta-GGAs, and HSE06 is a screened hybrid. A quadrupole coupling, as NMR sees it, is C_Q = eQV_zz/h, where V_zz is the largest principal value in size of the electric field gradient at the nucleus, with the atoms at rest and no spin. η is that tensor's asymmetry, from 0 to 1, and near 1 the sign of C_Q means little. Q is 2.85783 for ²H, −25.58 for ¹⁷O, 772 for ¹¹⁵In, 107 for ⁷¹Ga and 122 for ⁶⁷Zn, in mb (Pyykkö, Mol. Phys. 116, 1328, 2018), the last good to 8%. The cores are frozen, so their polarisation is left out. The atoms described are any H, any hydroxyl's O, the nearest metal to any H on metal and, where electrons are trapped, the nearby metal or pair of metals whose spheres gain most s electrons in r²SCAN. Beside an H, those must also match the metals that hold the electrons in our DFT code. If that leaves no O or no metal, the most changed one is added, which is that within 4 Å whose 1s level the defect moves most, up or down. In, Ga and Zn count as bonded to O within 2.65, 2.35 and 2.5 Å, and to H within 2.45, 2.2 and 2.25, and H to O within 1.3.", "film's_making": "The film is modelled by 6 cubic, periodic and stoichiometric cells of 156 atoms, with no surface and no hydrogen of their own. A learned potential cooled each from a melt, at 10 K/ps from 1,900 to 700 K, at no pressure. 2 more of this film's cells were dropped for beginning to crystallise. r²SCAN relaxed the cells to zero pressure, though a cube keeps a shear stress of about 1 GPa, and aged them: it put a vacancy (neutral, and +2) or a proton at each O, or a hydride beside each metal atom, relaxed, undid that and relaxed again, and kept any form that was over 0.04 eV lower with no O–O or metal–metal bond. A wider search can still find lower ones. A sputtered or ALD film isn't made so, and its structure may differ.", "known_errors": "Against PySCF's r²SCAN with all electrons in 11 small molecules, the gradients at In, Ga and Zn were on average 10 to 12% too small with the usual potentials, and 2 to 4% with semicore ones, which free the next s and p shells. With either they were about 4% too small at O, and 3% too large at H. In four cells of amorphous InGaZnO₄, semicore potentials raised In's by 10%, Ga's by 9% and Zn's by 4%. No value here is corrected for that. In five defects' cells with the usual potentials, a cutoff of 600 eV or four k-points moved an element's in r²SCAN by under 1% on average. No larger cell was tried, and no second code has repeated a film.", "lab_check": "Against seven measured couplings of Zn, Ga and O in crystalline oxides and hydroxides, r²SCAN's median miss was 20%, which misses our bar of 15%, LAK's 20% and HSE06's 18%. r²SCAN's were 20 to 26% too small at three Ga, 43% at the one Zn, and up to 17% too large at three O. With semicore potentials, which we tried afterwards, its median miss was 18%. We found none at In or H, or in a film.", "series": "Quadrupole couplings: oxygen vacancies in amorphous In–Ga–Zn oxide (In:Ga:Zn = 1:1:4)", "cell": {"name": "cell 3, site 128", "atoms_with_no_defect": "In12 Ga12 Zn48 O84", "side_Å": 12.46, "film's_density_g/cm³": 5.7}, "charge": "0", "metals_about_the_vacant_site_in_the_perfect_film": "InZn3", "atoms_within_4_Å_of_the_defect_or_described_below,_by_their_numbers_in_this_cell,_xyz_in_Å": "the vacant site: 0.00 0.00 0.00; Zn 62: 1.29 0.81 0.10; Zn 44: -1.06 0.92 -0.93; Zn 39: 0.77 -1.19 -1.16; In 0: 0.01 -1.28 1.90; O 97: 1.76 -1.92 0.54; O 102: -1.63 2.08 0.54; O 75: -2.46 -0.36 -1.39; O 110: -2.03 -0.33 2.12; O 107: 0.78 0.40 2.85; O 118: 1.76 2.49 -0.74; O 76: -0.37 -2.55 -1.86; O 94: -1.10 -2.78 1.10; O 125: 3.03 0.58 1.12; Zn 32: -2.97 -1.36 0.45; O 104: -0.73 1.99 -2.61; Ga 23: -2.03 1.56 2.25; O 131: 1.64 -0.83 -2.91; Ga 19: -2.07 -1.87 -2.45; Zn 57: 3.67 -1.23 0.56; Zn 51: 2.60 -0.30 2.92", "nuclei": [{"nucleus": "¹⁷O of atom 118", "is": "the most changed O within 4 Å", "neighbours_(and_how_many_O_each_metal_has)": "Zn at 1.93 Å (2 O), Zn at 2.05 Å (4 O), In at 2.14 Å (5 O), In at 2.15 Å (5 O)", "from_the_defect_Å": 3.14, "in_the_perfect_film": "Zn at 2.01 Å (4 O), In at 2.10 Å (5 O), Zn at 2.10 Å (5 O), In at 2.17 Å (5 O)", "moved_from_there_Å": 0.05, "in_the_perfect_film_in_r²SCAN": {"C_Q_MHz": -3.5, "η": 0.38}, "C_Q_MHz": {"r²SCAN": -3.13, "LAK": -3.03, "HSE06": -3.31}, "η": {"r²SCAN": 0.57, "LAK": 0.56, "HSE06": 0.55}}, {"nucleus": "⁶⁷Zn of atom 62", "is": "a metal with a share of the trapped electrons", "neighbours": "O at 1.93 and 2.03 Å; nearest metal Zn at 2.42 Å", "from_the_defect_Å": 1.53, "in_the_perfect_film": "O at 1.91, 2.07, 2.10, 2.13 and 2.19 Å; nearest metal In at 2.67 Å", "moved_from_there_Å": 1.0, "s_electrons_gained_in_r²SCAN": 0.15, "in_the_perfect_film_in_r²SCAN": {"C_Q_MHz": -15.8, "η": 0.51}, "C_Q_MHz": {"r²SCAN": 39.0, "LAK": 40.0, "HSE06": 40.2}, "η": {"r²SCAN": 0.54, "LAK": 0.55, "HSE06": 0.57}}, {"nucleus": "⁶⁷Zn of atom 39", "is": "a metal with a share of the trapped electrons", "neighbours": "O at 1.91, 1.99 and 2.10 Å; nearest metal Zn at 2.42 Å", "from_the_defect_Å": 1.83, "in_the_perfect_film": "O at 1.95, 1.95, 1.96 and 2.04 Å; nearest metal In at 3.10 Å", "moved_from_there_Å": 0.16, "s_electrons_gained_in_r²SCAN": 0.06, "in_the_perfect_film_in_r²SCAN": {"C_Q_MHz": -17.1, "η": 0.55}, "C_Q_MHz": {"r²SCAN": 21.0, "LAK": 21.1, "HSE06": 21.3}, "η": {"r²SCAN": 0.75, "LAK": 0.79, "HSE06": 0.79}}], "other_atoms_within_4_Å": {"columns": "the atom (and its neighbours), its distance from the defect in Å, C_Q in MHz in the perfect film in r²SCAN, the same here in r²SCAN, LAK and HSE06, and η here in r²SCAN", "rows": ["Zn 44 (3 O, was 4 O) 1.69 9.3 13.2 12.6 12.6 0.75", "In 0 (5 O, was 6 O) 2.29 -310 -391 -387 -413 0.43", "O 97 (InZn3) 2.66 -0.97 -1.58 -1.49 -1.68 0.82", "O 102 (GaZn2) 2.69 4.71 5.01 4.71 5.22 0.67", "O 75 (GaZn3) 2.84 2.46 -2.80 -2.71 -2.85 0.88", "O 110 (In2GaZn) 2.95 -2.18 2.06 1.93 2.16 0.73", "O 107 (In2Zn, was In2Zn2) 2.98 -2.52 -2.94 -2.74 -3.14 0.71", "O 76 (GaZn3) 3.18 -2.71 2.53 2.39 2.63 0.72", "O 94 (InGaZn2) 3.19 3.75 4.20 3.91 4.42 0.50", "O 125 (GaZn3) 3.28 2.72 -2.92 -2.80 -3.03 0.84", "Zn 32 (6 O) 3.29 14.6 14.0 14.4 13.9 0.80", "O 104 (InZn3) 3.36 2.16 1.99 1.80 2.15 0.85", "Ga 23 (4 O) 3.41 13.0 -13.8 -13.9 -14.5 0.73", "O 131 (InGaZn) 3.44 5.13 5.24 4.80 5.49 0.45", "Ga 19 (5 O) 3.71 -12.9 -13.3 -13.5 -13.9 0.59", "Zn 57 (4 O) 3.91 12.4 12.7 13.1 13.1 0.56", "Zn 51 (4 O) 3.92 19.6 17.9 18.2 18.3 0.69"]}, "run_times": ["r²SCAN ground state, with core levels and field gradients, in VASP, 2 runs (155 to 156 atoms): 456 to 847 s each on 16 vCPUs (AMD EPYC).", "LAK ground state, with core levels and field gradients, in VASP (155 atoms): 666 s on 16 vCPUs (AMD EPYC).", "HSE06 ground state, with core levels and field gradients, in VASP (155 atoms): 2,336 s on 16 vCPUs (AMD EPYC)."]}